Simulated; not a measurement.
{"formula": "SrGeO3", "space_group": "Pm-3m", "property": "relaxed structure and ground state", "method": {"name": "vdW-DF-cx", "program": "VASP 6.6.1", "in_general": "The crystal is relaxed with density functional theory in VASP, a plane-wave PAW code, using vdW-DF-cx, a nonlocal van der Waals functional, with spin. DFT starts from a learned potential's guess (PET-MAD or PET-OMat) where that lies near the starting structure, and from the starting structure too where the guess goes far. A few collinear magnetic orders are tried wherever a moment survives, and the relaxation keeps the starting symmetry unless such an order lowers it. All this is at 0 K, for perfectly ordered crystals, without zero-point energy, spin–orbit coupling or a Hubbard U. VASP gives the energies, forces and stresses, and our own optimiser moves the atoms and the cell, with the stress corrected for the finite cutoff."}, "values": {"volume_Å3_per_atom": 11.05, "density_g_per_cm3": 6.26, "formation_energy_eV_per_atom": -2.388, "band_gap_eV": 0.23, "least_direct_gap_eV": 0.99, "magnetic_order": "none"}, "structure": {"cell": {"a": 3.809}, "sites": [["Sr", "1a", 0, 0, 0], ["Ge", "1b", 0.5, 0.5, 0.5], ["O", "3c", 0, 0.5, 0.5]], "relaxed_in": "vdW-DF-cx", "starting_structure": "a measured one from the Crystallography Open Database", "before_relaxation": {"space_group": "Pm-3m", "cell": {"a": 3.797}, "sites": [["Sr", "1a", 0, 0, 0], ["Ge", "1b", 0.5, 0.5, 0.5], ["O", "3c", 0, 0.5, 0.5]]}}, "measured": ["Measured at 298 K: a = 3.797 Å (Nakatsuka et al., Journal of Mineralogical and Petrological Sciences 113, 280, 2018; COD 1551299). That crystal was made under high pressure. The relaxed volume is 0.9% larger."], "notes_on_the_results": {"notes": ["Relaxed SrGeO₃: space group Pm-3m, 5 atoms in the primitive cell, 11.05 Å³ per atom, 6.26 g/cm³", "Neighbours: Sr has 12 O at 2.69 Å [SrO₁₂ cuboctahedron]. Ge has 6 O at 1.90 Å [GeO₆ octahedron]. O has 2 Ge at 1.90 Å (180° apart) and 4 Sr at 2.69 Å. The shortest Sr–Ge distance is 3.30 Å, Sr–Sr 3.81 Å and Ge–Ge 3.81 Å.", "Formation energy: −2.388 eV per atom, from fcc Sr (space group Fm-3m), Ge (space group Fd-3m) and O₂ molecules.", "Magnetism: no moments survive from a start with parallel spins.", "Band gap (vdW-DF-cx): 0.23 eV, indirect, from R to Γ. The least direct gap is 0.99 eV, at Γ."]}, "run_times": {"this_calculation": ["The learned potential PET-MAD, first guess at the structure, which DFT may not use (5 atoms): 11 s on 4 vCPUs (Intel Xeon).", "VASP, vdW-DF-cx single point, 2 runs (5 atoms): 17 s (5×5×5 k-mesh, spin-polarised, light settings) and 21 s (500 k-points) on 16 vCPUs.", "The learned potential PET-OMat, finite-difference Hessian to precondition DFT's relaxation (5 atoms): 9 s on 4 vCPUs (AMD EPYC).", "VASP, vdW-DF-cx relaxation (5 atoms, 256 k-points, 3 steps): 42 s on 16 vCPUs (AMD EPYC).", "VASP, vdW-DF-cx single point with band energies (5 atoms, 500 k-points, bands at 90 k-points): 52 s on 16 vCPUs (AMD EPYC).", "Together these used 37 vCPU-minutes."]}}